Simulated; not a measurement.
{"formula": "CsRb3Br4", "space_group": "Cmmm", "property": "band gap", "method": {"name": "HSE06, without phonons or spin–orbit coupling, but for the values that name the coupling", "program": "dft"}, "notes": ["The change that spin–orbit coupling makes to the gap is from HSE06 made self-consistent with it."], "values": {"band_gap_eV": 5.5, "gap_type": "direct", "valence_top_at": "Γ", "conduction_bottom_at": "Γ", "least_direct_gap_eV": 5.5, "band_gap_with_spin_orbit_eV": 5.32, "least_direct_gap_with_spin_orbit_eV": 5.32}, "structure": {"cell": {"a": 9.838, "b": 13.892, "c": 4.904}, "sites": [["Cs", "2a", 0, 0, 0], ["Rb", "2b", 0.5, 0, 0], ["Rb", "4f", 0.25, 0.25, 0.5], ["Br", "4h", 0.2608, 0, 0.5], ["Br", "4i", 0, 0.2553, 0]], "relaxed_in": "r²SCAN+rVV10", "starting_structure": "a calculated one from the Alexandria database"}, "ground_state": {"method": "r²SCAN+rVV10", "program": "dft", "energy_above_hull_meV_per_atom": 18, "band_gap_eV": 4.82, "magnetic_order": "none"}, "notes_on_the_results": {"on_the_method": {"known_error": "In our tests on ten ionic halides to which it gave 4 to 6 eV, HSE06 was 1.1 to 2.6 eV narrower than the measured band gap."}}, "run_times": {"this_property": ["HSE06 single point (8 atoms, 16 k-points): 8 s on 16 vCPUs (Intel Xeon).", "r²SCAN+SOC single point with band energies (8 atoms, 16 k-points, with a search for the band edges over many further k-points): 9 s on 16 vCPUs (Intel Xeon).", "HSE06 single point with band energies (8 atoms, 12 k-points, bands at 3 k-points): 9 s on 16 vCPUs (Intel Xeon).", "HSE06+SOC single point (8 atoms, 12 k-points): 36 s on 16 vCPUs (Intel Xeon).", "r²SCAN single point, 2 runs (8 atoms): 4 s (32 k-points) and 9 s (120 k-points) on 4 vCPUs (AMD EPYC).", "r²SCAN single point with band energies, 2 runs (8 atoms, 32 k-points): 4 s (bands at 4 k-points) and 10 s (bands at 45 k-points) on 4 vCPUs.", "Together these used 18 vCPU-minutes."]}}